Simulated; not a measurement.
{"what": "Modifying a surface, as before an etch: added H, on bare bixbyite In₂O₃(111)", "coverage": "12 H atoms in the cell, which is 6.8 per nm², or 12 for each (1×1) cell of the unreconstructed face", "series": "The coverage changes, through 4, 8, 12, 18, 24 and 36 in the cell.", "method": "Plane-wave PAW DFT in our DFT code, with a smooth cutoff centred on 570 eV, a Γ-centred 2×2 mesh, a dipole correction, and Gaussian smearing of 0.02 eV, extrapolated to zero. Slabs and gases were relaxed in r²SCAN+rVV10. RPBE, rev-vdW-DF2 and HSE06 are single points on the r²SCAN+rVV10 structures and lattice, and of those only rev-vdW-DF2 has dispersion. The cell keeps the untreated lattice, so a modified layer can be strained. Energies have no zero-point, thermal or spin–orbit terms, and none is a barrier. Each slab's energy had a search for lower electronic states, spin-polarised ones included (a lighter one in HSE06). Each gas is the lowest of a few shapes, in each functional's own lowest spin, which needn't be the measured ground state.", "starting_surface": "In₄₈O₇₂, over 177.7 Å². The slab was cut from the bulk crystal, with 3 trilayers, of which the lowest is held. Its back is bare and relaxed.", "search": "Basin hopping with short anneals, on the learned potentials PET-MAD-XS and PET-MAD-S (1.6), which have no spin, tried 8,955 structures, with the added atoms on the surface, in its bonds and beneath it. From the lowest, 400 more were tried on another learned potential. The lowest structures at a neighbouring coverage (after a further search) were also tried here, first on a learned potential. The structure shown was missed by this coverage's own search, and found by a further search from a neighbouring coverage's lowest. The surface's own atoms could move, but none was added or lost. A structure didn't count if a molecule had come off (but for a hydride that hydrogen bonds hold), if two like added atoms had bonded, if one lay among the held atoms, or if it stood over 6 Å above the starting top. DFT calculated 28 of them and relaxed 20, with PET-MAD-S choosing the optimiser's steps. The lowest in this cell needn't be the real surface's form, nor one that it can reach.", "known_errors": "This surface's values haven't been checked against measurements. On elemental metals, r²SCAN+rVV10 overbound 14 measured adatoms by a mean 12% of their bonds (0.41 eV), and RPBE erred by 5%. Against nine measured enthalpies of reactions among main-group gases, the bare electronic energies were off by a mean 2% (0.16 eV) in r²SCAN+rVV10, 8% in RPBE, 5% in rev-vdW-DF2 and 2% in HSE06. Against four of tungsten's fluorides, which also lack spin–orbit coupling, r²SCAN+rVV10 overbound by a mean 7% (0.9 eV). Removal energies haven't been checked against measurements, and aren't etch rates. They can jump by several eV between coverages, with how well the hole heals. Of about 1,600 whose remaining atoms another calculation also reached, a fifth were over 10% lower with the rest in its lowest known form. RPBE's removal energies can be far below the others'. In one test each on Si, TiN and HfO₂, relaxing the slabs in RPBE at its own volume raised them by 1, 5 and 19% (up to 0.65 eV), which closed under a fifth of that difference. A second search, twice as hard and from another seed, ended over 0.05 eV a cell above or below the first in 3 of 78 plain overlayers, and in 33 of 76 rebuilt layers. Those 33 differed by a median 3% of the mean reaction energy (0.04 eV), and four by over 10%. On the same structures and one k-point, VASP differed from our DFT code by a mean 0.7% in both 173 reaction energies (0.01 eV) and 100 removal energies (0.03 eV). Lower structures can still have been missed. A rebuilt layer's shift of levels depends on the structure that its search ended in, which all the methods share. In 76 such layers a second search moved it by a mean 22% (0.24 eV) in r²SCAN+rVV10, and by up to 2 eV, with a change of sign. It moved 78 plain overlayers' shifts by a mean 4%, and seven of those by 0.05 to 0.5 eV.", "doubts": ["Some of these results are doubtful; see the notes after them."], "lowest_structure_in_r²SCAN+rVV10": "Back bonds broken in the cell: 14. Added atoms that lie beneath a neighbour, other than H on N, O or a halogen: 0. Atoms other than H, N, O, S and halogens that lie over 1.2 Å from the starting places that they best match: 1 In (up to 4.7 Å; 1 lifted by over 1.5 Å, and at most 1.8). New bonds among the surface's own atoms: 4 In–O and 3 In–In.", "reaction_energies_eV (negative is downhill)": [{"reaction": "1/2 H₂(g) → H(surface)", "mean_from_the_starting_surface": {"r²SCAN+rVV10": -0.34, "RPBE": -0.31, "rev-vdW-DF2": -0.37, "HSE06": -0.4}, "methods_on_its_sign": "they agree", "mean_from_8_to_12_in_the_cell": {"r²SCAN+rVV10": -0.26, "RPBE": -0.44, "rev-vdW-DF2": -0.38, "HSE06": -0.48}}, {"reaction": "H(g) → H(surface)", "mean_from_the_starting_surface": {"r²SCAN+rVV10": -2.68, "RPBE": -2.59, "rev-vdW-DF2": -2.8, "HSE06": -2.67}, "methods_on_its_sign": "they agree"}], "taking_off_an_atom": {"about": "The energy to take one atom of the surface into the gas, alone or with ligands from within 5 Å. PET-MAD-S ranked up to 12 unlike atoms that have enough within that reach, mostly with only their own and the nearest others, and DFT relaxed what the easiest of those left behind. That had no further search, so each value is an upper bound on its reaction's energy in this cell. A lone atom was taken from a modified site. Bonds and moves are net changes, since a like atom can drop into the hole. Only these products were tried.", "from_this_surface": [{"leaves_as": "H₂O(g)", "its_unpaired_electrons_in_r²SCAN+rVV10": 0, "energy_eV": {"r²SCAN+rVV10": 1.46, "RPBE": 0.82, "rev-vdW-DF2": 1.24, "HSE06": 1.08}, "methods_on_the_sign": "they agree", "bonds_cut": {"In–O": 2, "O–H": 1}, "its_ligands": "It had 1 of its 2 ligands, and took 1 from other atoms.", "atoms_tried": 12, "largest_move_of_the_rest_Å": 0.32, "doubts": ["Some of these results are doubtful; see the notes after them."], "with_the_rest_in_its_lowest_known_form": {"about": "Another calculation reached a lower structure of the remaining atoms, by taking H₂O off the surface with added H (12 in the cell), in another structure of that surface. Getting there from this one may take several hops, which weren't calculated.", "energy_eV": {"r²SCAN+rVV10": 1.34, "RPBE": 0.65, "rev-vdW-DF2": 1.3, "HSE06": 0.7}, "doubts": ["Some of these results are doubtful; see the notes after them."], "notes_on_the_results": {"doubts": ["In r²SCAN+rVV10, aligned at the held atoms, its highest filled level lies at -0.2 eV from the starting surface's lowest empty one, so electrons have probably gone into the conduction band. The step to the next level is then no true gap, and the energy may depend more than usual on the cell, the mesh and the functional."]}}, "notes_on_the_results": {"doubts": ["It has little or no gap in r²SCAN+rVV10, and the mesh was chosen for a slab with one.", "In r²SCAN+rVV10, aligned at the held atoms, its highest filled level lies at +0.7 eV from the starting surface's lowest empty one, so electrons have probably gone into the conduction band. The step to the next level is then no true gap, and the energy may depend more than usual on the cell, the mesh and the functional."]}}]}, "the_modified_layer": {"about": "All in r²SCAN+rVV10, as means over each group. For the surface's own atoms, two numbers are the values before and after the modification. Bonds are judged by distance. A back bond joins two of the starting surface's atoms, other than H and terminal groups, and counts as broken once it's 25% longer or another atom has gone into it. ICOHP (more negative for a stronger covalent bond, and not a bond energy) and the bond order ICOBI come from our DFT code's own, still provisional projection, and compare only between bonds of the same elements. Bader's charges are left out where their basins are in doubt. Löwdin's depend on the projection, and show only trends.", "added_atoms": [{"atoms": "11 H, bonded to 1 O", "height_over_those_Å": 0.74, "Bader_charge_e": 0.57, "Löwdin_charge_e": 0.39, "H–O": {"length_Å": 0.966, "ICOHP_eV": -9.32, "ICOBI": 0.81}}, {"atoms": "1 H, bonded to 1 In", "height_over_those_Å": 1.71, "Bader_charge_e": -0.34, "Löwdin_charge_e": -0.1, "H–In": {"length_Å": 1.72, "ICOHP_eV": -5.36, "ICOBI": 0.92}}], "lowest_and_highest_added_atom_over_the_starting_top_Å": [-2.54, 2.21], "mean_distance_to_the_nearest_like_added_atom_Å": {"H": 3.07}, "the_surface's_atoms": [{"atoms": "1 lifted In, bonded to 1 H of the added atoms", "rise_Å": 1.83, "Bader_charge_e": [1.89, 0.33], "change_of_Löwdin_charge_e": -1.39, "back_bonds_an_atom": {"before": 5.0, "kept": 0.0, "broken": 5.0, "new": {"In": 3.0}}}, {"atoms": "10 O, bonded to 1 H of the added atoms", "rise_Å": 0.26, "Bader_charge_e": [-1.26, -1.26], "change_of_Löwdin_charge_e": 0.05, "back_bonds_an_atom": {"before": 3.3, "kept": 2.4, "broken": 0.9, "new": {"In": 0.2}}, "kept_back_bonds": {"to": "In", "length_Å": [2.179, 2.267], "ICOHP_eV": [-3.8, -2.84], "ICOBI": [0.482, 0.337]}}, {"atoms": "1 lifted O, bonded to 1 H of the added atoms", "rise_Å": 1.74, "Bader_charge_e": [-1.28, -1.25], "change_of_Löwdin_charge_e": 0.0, "back_bonds_an_atom": {"before": 4.0, "kept": 0.0, "broken": 4.0, "new": {"In": 2.0}}}], "broken_back_bonds_in_the_cell": 14}, "levels_eV": {"about": "The edges are the highest filled and lowest empty levels on the mesh, from the vacuum over the top face. The whole slab's are often states of its untreated back, so the upper half's take only levels with a third or more of their weight above about the starting slab's middle, and can jump by 1 eV or more as a level crosses that share. They are a thin slab's, which may be surface states, and aren't the bulk's ionisation energy or electron affinity.", "edges": {"r²SCAN+rVV10": {"before": {"whole_slab": [-6.5, -5.09], "upper_half": [-6.5, -5.09]}, "after": "little or no gap, with the Fermi level at -3.25"}, "HSE06": {"before": {"whole_slab": [-7.18, -4.8], "upper_half": [-7.18, -4.8]}, "after": "little or no gap, with the Fermi level at -3.05"}}, "rise_of_the_vacuum_level_over_the_held_atoms'_potential": {"r²SCAN+rVV10": -1.16, "RPBE": -1.06, "rev-vdW-DF2": -1.17, "HSE06": -1.12}}, "other_structures": {"others_that_r²SCAN+rVV10_relaxed_to_within_0.01_to_0.2_eV_a_cell": 4, "some_with_other_sites_or_bonds (which needn't be the next lowest)": [{"r²SCAN+rVV10_energy_above_this_one_eV_a_cell": 0.06, "added_atoms": "11 H bonded to 1 O; 1 H bonded to 1 In. Broken bonds of the surface's own: 13. New ones: 7."}, {"r²SCAN+rVV10_energy_above_this_one_eV_a_cell": 0.09, "added_atoms": "11 H bonded to 1 O; 1 H bonded to 1 In. Broken bonds of the surface's own: 13. New ones: 6."}, {"r²SCAN+rVV10_energy_above_this_one_eV_a_cell": 0.33, "added_atoms": "11 H bonded to 1 O; 1 H bonded to 1 In. Broken bonds of the surface's own: 14. New ones: 6."}]}, "structure": {"about": "Relaxed in r²SCAN+rVV10, in Cartesian Å, and without its 40 deepest atoms.", "cell": [[14.324, 0.0, 0.0], [-7.162, 12.405, 0.0], [0.0, 0.0, 27.0]], "added": ["H 1.65 7.30 12.16", "H 1.90 11.61 11.20", "H -4.23 7.74 11.19", "H -5.44 11.42 11.07", "H 0.02 1.82 10.99", "H 5.38 11.11 10.82", "H 11.01 2.64 10.75", "H 6.73 8.23 10.69", "H 5.26 0.16 10.47", "H -0.51 10.08 9.03", "H -2.26 8.30 8.98", "H -1.71 9.55 7.41"], "others": ["In 1.73 7.13 10.45", "O 7.60 7.91 10.40", "O 5.45 11.95 10.37", "O -3.88 7.97 10.32", "O 1.95 11.76 10.25", "O -5.50 11.30 10.12", "O 0.11 1.88 10.03", "O 10.88 2.31 9.86", "O -1.72 11.95 9.74", "O 3.67 1.71 9.63", "O 7.06 2.14 9.59", "O 9.03 4.96 9.58", "O 5.68 5.10 9.55", "O -2.04 4.91 9.40", "In 8.95 9.22 9.20", "In 10.91 0.11 9.14", "In 7.39 6.19 9.07", "In 5.23 3.07 9.06", "In 3.84 6.06 9.06", "In 8.90 2.98 9.00", "In 2.07 9.41 8.94", "In 10.65 6.20 8.94", "In 7.36 0.14 8.94", "In 7.12 12.25 8.93", "In -0.30 6.02 8.92", "In 1.89 2.66 8.90", "In -3.67 12.19 8.69", "In -1.57 3.02 8.69", "In 5.31 9.11 8.64", "O 0.21 10.42 8.47", "O -1.99 7.56 8.41", "O 3.34 4.07 8.30", "O 3.66 10.64 8.17", "O 9.24 0.93 8.17", "O 0.35 3.87 8.15", "O 8.98 7.42 8.13", "O -3.87 10.18 8.12", "O 7.16 10.28 8.09", "O 12.62 0.96 8.01", "O 1.60 0.78 7.92", "O 6.98 6.02 6.99", "O 5.56 3.05 6.98", "O 8.86 3.32 6.95", "O 3.76 6.46 6.87", "O 6.90 0.10 6.79", "O 10.85 5.86 6.75", "O -0.20 6.30 6.71", "O 1.84 9.04 6.70", "O -1.92 3.38 6.57", "O -3.23 12.36 6.56", "O 5.15 9.01 6.47", "O -1.58 9.51 6.45", "In 3.79 4.26 6.20", "In -2.03 7.33 6.12", "In 0.31 10.50 6.11", "In 8.73 1.19 6.10", "In 8.95 6.95 6.10", "In 1.78 6.97 6.10", "In 0.03 4.17 5.99", "In -3.66 10.29 5.98", "In 3.56 10.34 5.98", "In 7.13 4.14 5.94", "In 6.87 10.18 5.86", "In 12.58 1.34 5.81", "In 2.05 0.83 5.78", "In 5.39 1.27 5.74", "In 5.55 7.07 5.73", "In 10.53 4.02 5.73", "O 5.30 11.66 5.53", "O 0.30 1.99 5.52", "O -5.62 11.14 5.51", "O 1.94 4.90 5.39", "O 1.99 11.64 5.39", "O -3.88 8.27 5.37", "O 3.47 2.37 5.26", "O 7.46 8.19 5.24", "O 10.54 1.83 5.24", "O 5.38 5.03 4.96", "O 7.23 2.20 4.94", "O 8.78 5.16 4.94"]}, "notes_on_the_results": {"doubts": ["It has little or no gap in r²SCAN+rVV10, and the mesh was chosen for a slab with one.", "In r²SCAN+rVV10, aligned at the held atoms, its highest filled level lies at +0.7 eV from the starting surface's lowest empty one, so electrons have probably gone into the conduction band. The step to the next level is then no true gap, and the energy may depend more than usual on the cell, the mesh and the functional."]}, "run_times": ["r²SCAN+rVV10 relaxation of the starting surface in our DFT code, with other functionals' single points (120 atoms): 1,735 s on 16 vCPUs (Intel Xeon).", "r²SCAN+rVV10 relaxations of a gas in our DFT code, with other functionals' single points, 3 runs (1 to 3 atoms): 29 to 800 s each on 8 vCPUs (AMD EPYC).", "relaxations with the treatment undone, on the learned potential PET-MAD-S (1.6): 45 s on 16 vCPUs (AMD EPYC 9755).", "HSE06 single points in our DFT code, from r²SCAN+rVV10's states (120 atoms): 53 s on one H200.", "basin hopping on the learned potentials PET-MAD-XS and PET-MAD-S (1.6), 4 runs (132 atoms): 2,911 to 5,048 s each on 16 vCPUs (AMD EPYC, Intel Xeon).", "random changes to structures, with no calculation, 2 runs: 7 s each on 4 vCPUs (AMD EPYC).", "relaxations with a learned potential, and not DFT, 4 runs (132 atoms): 2 to 45 s each on one shared H100.", "r²SCAN+rVV10 relaxations of a coverage's candidates in our DFT code, with other functionals' single points, 3 runs (132 atoms): 5,301 to 6,881 s each on 16 vCPUs (AMD EPYC, AMD EPYC 9755, Intel Xeon).", "r²SCAN+rVV10 relaxations of the surfaces that products leave behind, in our DFT code, with other functionals' single points (129 atoms): 8,522 s on 16 vCPUs (AMD EPYC 9755).", "HSE06 single points in our DFT code, from r²SCAN+rVV10's states (132 atoms): 95 s on one H100."]}